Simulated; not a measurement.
{"formula": "Mg6Co2In", "space_group": "Immm", "property": "electric field gradients and quadrupole couplings", "method": {"name": "r²SCAN", "program": "dft", "known_error": "In our tests on 74 crystals, none a known magnet or with a U, 83 quadrupole couplings lay typically 10% from the measured ones, but small ones can be far off, and in four salts with nearly degenerate d orbitals Fe's Mössbauer splittings were mostly 1.6 to 3 times too large."}, "notes": ["The gradients are for atoms at rest. Vzz is the tensor's principal value of largest size. A coupling is the size of eQVzz/h, for the isotope's tabulated quadrupole moment Q (Stone, IAEA, INDC(NDS)-0833, 2021). A site's number counts its element's sites in the structure's order.", "Spin–orbit coupling is left out, which can move the gradients at and beside In. In our tests it moved some heavy elements' by next to nothing, and Bi's in Bi₂Se₃ by over half.", "The gradients are those of the magnetic state, whose order, uneven filling of the orbitals or slight distortion can give a site a gradient or an asymmetry that the structure's symmetry forbids. Where it makes a site's atoms differ, the largest is given. An NQR line leaves out the hyperfine field of that order, which would split it.", "The remaining notes are on the crystal's structure and ground state.", "r²SCAN puts the magnetic metals Cr, Fe and Co too low in energy beside many of their compounds, so one that has been made can seem unstable, most of all where that element is among its competing phases.", "r²SCAN can give a metal moments that are too large, or that the real one lacks, and can choose the wrong order."], "caution": "Some of these results are doubtful; see the notes after them.", "structure": {"cell": {"a": 8.2, "b": 9.048, "c": 9.295}, "sites": [["Mg", "8l", 0, 0.2013, 0.1757], ["Mg", "8m", 0.2873, 0, 0.2502], ["Mg", "8n", 0.3141, 0.2836, 0], ["Co", "4e", 0.139, 0, 0], ["Co", "4i", 0, 0, 0.3829], ["In", "2b", 0, 0.5, 0.5], ["In", "2d", 0.5, 0, 0.5]], "relaxed_in": "r²SCAN", "starting_structure": "a calculated one from the Alexandria database"}, "values": {"sites": {"Mg1": {"Vzz_1e21_V_per_m2": 0.6, "asymmetry": 0.72, "isotope": "25Mg", "quadrupole_coupling_size_MHz": 2.9, "highest_NQR_line_MHz": 0.804}, "Mg2": {"Vzz_1e21_V_per_m2": 1.34, "asymmetry": 0.18, "isotope": "25Mg", "quadrupole_coupling_size_MHz": 6.47, "highest_NQR_line_MHz": 1.93}, "Mg3": {"Vzz_1e21_V_per_m2": -1.96, "asymmetry": 0.11, "isotope": "25Mg", "quadrupole_coupling_size_MHz": 9.44, "highest_NQR_line_MHz": 2.82}, "Co1": {"Vzz_1e21_V_per_m2": -4.04, "asymmetry": 0.13, "isotope": "59Co", "quadrupole_coupling_size_MHz": 41.0, "highest_NQR_line_MHz": 8.78}, "Co2": {"Vzz_1e21_V_per_m2": 8.75, "asymmetry": 0.04, "isotope": "59Co", "quadrupole_coupling_size_MHz": 88.9, "highest_NQR_line_MHz": 19.0}, "In1": {"Vzz_1e21_V_per_m2": -9.55, "asymmetry": 0.84, "Vzz_axis": "along a (towards a neighbouring Co)", "isotope": "115In", "quadrupole_coupling_size_MHz": 178, "highest_NQR_line_MHz": 27.9}, "In2": {"Vzz_1e21_V_per_m2": 8.41, "asymmetry": 0.85, "Vzz_axis": "along a", "isotope": "115In", "quadrupole_coupling_size_MHz": 157, "highest_NQR_line_MHz": 24.6}}}, "ground_state": {"method": "r²SCAN", "program": "dft", "energy_above_hull_meV_per_atom": 96, "magnetic_order": "ferromagnetic"}, "notes_on_the_results": {"notes": ["By Löwdin's projections, In1's p orbital along the axis of Vzz holds 1.25 electrons, and the two across it 1.21 each on average; In2's p orbital along the axis of Vzz holds 1.15 electrons, and the two across it 1.33 each on average. These counts move charge from anions to cations, so they compare only between sites with like neighbours, and to about 0.03 electron. In our tests an imbalance of under 0.2 electron followed the gradient poorly.", "At Mg1, Mg2, Mg3, Co1 and Co2, a coarser mesh of k-points may change the gradient by up to a quarter, or by 0.04 × 10²¹ V/m² where it is small.", "Where the asymmetry is near 1, Vzz's sign and axis say little."]}, "run_times": {"this_property": ["r²SCAN single point with electric field gradients, 2 runs (18 atoms, spin-polarised): 83 s (576 k-points) and 87 s (256 k-points) on 16 vCPUs.", "r²SCAN single point (18 atoms, 256 k-points, spin-polarised): 63 s on 16 vCPUs (AMD EPYC).", "Together these used 62 vCPU-minutes."]}}